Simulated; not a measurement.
{"reaction": "[Sn(H₂O)₅]²⁺ + C₂H₇NO ⇌ [Sn(C₂H₈NO)(OH)(H₂O)₂]²⁺ + 2 H₂O", "what": "Binding of C₂H₇NO, to give Sn(II) with 1 × ethanolamine, at a net charge of +2", "ligand": {"name": "ethanolamine", "as_a_neutral_molecule": "C₂H₇NO", "SMILES_without_its_movable_protons,_and_with_its_donors_numbered": "[NH2:1]CC[O-:2]"}, "about": "An equilibrium in water at 25 °C and infinite dilution, of the sort that decides what wet etches, cleans and polishes dissolve and keep in solution. A complex here has one central atom, and is given in its lowest form found, with whatever number of bound waters that has. Ions and ligands are crossed to fill series, so many of these species would really precipitate, polymerise or react further, or form too slowly to be seen, and none of that is considered.", "series": ["Binding of C₂H₇NO, to give M(II) with 1 × ethanolamine, at a net charge of +2", "Binding of L, with a charge of 0, to give Sn(II) with 1 × L, at a net charge of +2", "Binding of C₂H₇NO, to give Sn(II) with n × ethanolamine, at a net charge of +2"], "method": {"solvent": "There are two models of the water, both inside a continuum. The fuller one gives each solute 12 explicit outer waters, beyond any that are bound to its centre. The other has no outer waters. The continuum has no hydrogen bonds, and hydrates small or highly charged ions too weakly, so without outer waters a reaction that neutralises charge is often too favourable by many powers of ten.", "structures": "The learned potential OrbMol-v2, with a cheap continuum and corrections from DFT, searched the number of bound waters, the donors, the protons' places, the shape and the conformation. The lowest forms were then relaxed in B3LYP-D4 by PySCF, in C-PCM water with SMD's radii, with def2-SVP on H to F, def2-TZVP on heavier atoms (less the main groups' f functions), and diffuse functions on N, chalcogens and halogens. They were ranked by their free energy in ωB97M-V, the main method, less 8 kJ/mol for each bound water, which is our estimate of its gain from outer waters. The lowest was given outer waters, as were any close second and any likely form with one or two more bound waters, which may last only among outer ones. The lowest of those was then taken, by that method and the potential's vibrations, or by DFT's own where those were in doubt. It's used in every method. The model with no outer waters uses the form from which that cluster was begun, which needn't be its own lowest. Except under its clusters, a species is described below as it is with no outer waters.", "outer_waters": "The learned potential searched about 250 arrangements of the outer waters on that form, and B3LYP-D4 relaxed the whole of the likeliest cluster in which the solute keeps its protons and ligands. Its vibrations are from one-sided differences of DFT's forces, less the potential's estimate of their anharmonic error. A solute X has the chemical potential of X(H₂O)₁₂, less that of (H₂O)₁₂ at a twelfth of the liquid's concentration. One minimum so stands for the liquid's many arrangements. Bound waters may come off as it relaxes, which leaves more than 12 outer ones, and those further ones are subtracted at water's own chemical potential. The solute's conformation isn't searched again among the waters, so it may keep an inner hydrogen bond that they would really open. A free ligand, or an ion with only water's ligands, usually has the mean of two or three independent searches. Any CCSD(T) value with outer waters is ωB97M-V's, plus what CCSD(T) changes in the reaction without them, in which each proton is for this counted as H₃O⁺ less H₂O. There is none if a species has another form among the waters.", "free_energies": "All methods share the terms for nuclear motion: a rigid rotor with B3LYP-D4's unscaled harmonic vibrations, from differences of its forces, with Grimme's free-rotor entropy for modes under about 100 cm⁻¹. Small imaginary wavenumbers, which waters' nearly free turns often give, count as real. The terms include the spin's multiplicity and the symmetry number, which for a complex and its clusters is that of its donors on the nearest ideal polyhedron, halved if it's chiral and its ligand isn't. A linear complex has the whole molecule's, if that is larger. Other forms, conformers and orbital degeneracy aren't counted. Solutes are at 1 mol/L, and water is the pure liquid.", "further_searches": "The outer waters of [Sn(H₂O)₅]²⁺ were searched three more times than usual, since its first result was in doubt, and it has the mean of the clusters that are given below.", "energies": "Final energies are single points by PySCF, in the def2-TZVPD basis with density fitting, in SMD's continuum of water at 25 °C, with SMD18's radii for Br and I and at least 2 Å for each metal. Elements past Kr have def2's scalar-relativistic core potentials, and there is no other relativity, no spin–orbit coupling and no counterpoise correction. The second continuum is C-PCM, with 1.2 times the van der Waals radii (1.32 Å for H, and at least 2.4 Å for metals) and no surface tensions. The values in a vacuum are on the same structures. There most ions with two or more negative charges don't bind their last electrons, which only the basis holds in. CCSD(T) is a composite estimate of its basis limit in a vacuum, with ωB97M-V's solvation energy added: Hartree–Fock in quadruple zeta, MP2's correlation extrapolated from triple and quadruple zeta (both by PySCF), and Psi4's DLPNO-CCSD(T) less its local MP2 in triple zeta, with its normal cut-offs, but for a tight one on pairs and looser ones on triples. The bases are jun-cc-pV(n+d)Z for H, B to F and Al to Cl, cc-pwCVnZ for the d block, and aug-cc-pwCVnZ less its highest diffuse shell for the heavier p block, with core potentials from Cu on. The d block's outer cores and the heavier p block's d shells are correlated, and other cores are frozen. On 14 small reactions of ours, the local approximation was 0.014 eV (0.6% of their mean size) from canonical CCSD(T) on average, and at most 0.04 eV (3%), and bound every complex a little too weakly.", "water": "With outer waters, a water molecule's chemical potential is the step from (H₂O)₁₂ to (H₂O)₁₃, by the means of about 16 searches of each. Without them, it's that of one molecule in the continuum, at 55.34 mol/L.", "properties": "Charges, spins and Wiberg's bond orders are of ωB97M-V's orbitals in SMD, in intrinsic atomic orbitals that are built on the free atoms' Hartree–Fock orbitals. The frontier levels are that calculation's too, where the lowest empty one is often a diffuse state, and the dipole is about the centre of mass.", "tests": "Of 464 species that were searched again with twice the starts, 13 came out over 14 kJ/mol lower with outer waters, which is 2.5 powers of ten in a constant, and 13 as much higher. The largest fall was 25 kJ/mol. Of 925 searches of outer waters on ions that had several, 1 ended over 25 kJ/mol above their middle one, or the lower of two. Such a stray is left out, but wouldn't be noticed in a complex with a ligand, which nearly always has only one. In 189 reactions with no outer waters, ωB97M-V/def2-QZVPPD was 2.9 kJ/mol from the main method on average (4.2% of their free energies' mean size). In 189 reactions with no outer waters, ωB97M-V by Psi4 was 0.9 kJ/mol from the main method on average (1.3% of their free energies' mean size).", "runs": "The runs below include those on rival forms, whose warnings needn't apply to the forms that are used."}, "results": [{"model": "with 12 outer waters", "equation": "[Sn(H₂O)₅]²⁺ + C₂H₇NO ⇌ [Sn(C₂H₈NO)(OH)(H₂O)₂]²⁺ + 2 H₂O", "known_error": "Against 553 binding constants that were measured, or follow from measured constants, ωB97M-V's values with 12 outer waters were 2.5 powers of ten off on average (50% of their mean size), with a mean error of +1.8. The other methods' average misses were: PBE0-D3(BJ) 3.3, r²SCAN-D4 2.9, CCSD(T) 2.5 (on 131). Between like-charged cases that differ only in the ion or the ligand, the 2741 changes were off by 67% of their measured mean size, and 92% of the 1754 of a power of ten or more had the right sign. Within one oxidation state, the 2708 changes were off by 67% of their measured mean size, and 92% of the 1736 of a power of ten or more had the right sign. The check of ωB97M-V, whose marks were 2 powers of ten, 50% and 85%, was missed. For the 172 with a ligand that we class, like this one, as binding by two donors, the mean error was +2.3, with a standard deviation of 1.8. For the 78 with this case's charges, the mean error was +2.4, with a standard deviation of 1.8. For the 15 with this ion, the mean error was +0.1, with a standard deviation of 3.9. Too few have this ligand to give an error for those.", "scatter": "Independent searches of one solute's outer waters scatter by about 6 kJ/mol, which here is a standard deviation of about 1.3 in the value.", "log₁₀ K of binding": {"ωB97M-V": 8.6, "PBE0-D3(BJ)": 8.5, "r²SCAN-D4": 8.1}, "agreement": "The 3 methods agree in sign, and span 0.5, or 6% of ωB97M-V's value. They share the structures and the model of the water, whose errors aren't in that spread."}, {"model": "with no outer waters", "equation": "[Sn(H₂O)₅]²⁺ + C₂H₇NO ⇌ [Sn(C₂H₈NO)(OH)(H₂O)₃]²⁺ + H₂O", "known_error": "Against 553 binding constants that were measured, or follow from measured constants, ωB97M-V's values with no outer waters were 9.3 powers of ten off on average (185% of their mean size), with a mean error of +9.3. The other methods' average misses were: PBE0-D3(BJ) 10.0, r²SCAN-D4 10.1, LC-ωPBE-D3(BJ) 10.4, CCSD(T) 9.1 (on 188). Between like-charged cases that differ only in the ion or the ligand, the 2741 changes were off by 121% of their measured mean size, and 93% of the 1754 of a power of ten or more had the right sign. Within one oxidation state, the 2708 changes were off by 120% of their measured mean size, and 93% of the 1736 of a power of ten or more had the right sign. The check of ωB97M-V, whose marks were 2 powers of ten, 50% and 85%, was missed. For the 172 with a ligand that we class, like this one, as binding by two donors, the mean error was +9.8, with a standard deviation of 4.6. For the 78 with this case's charges, the mean error was +4.3, with a standard deviation of 3.5. For the 15 with this ion, the mean error was +10.8, with a standard deviation of 7.8. Too few have this ligand to give an error for those.", "log₁₀ K of binding": {"ωB97M-V": 7.3, "PBE0-D3(BJ)": 8.4, "r²SCAN-D4": 8.5, "LC-ωPBE-D3(BJ)": 8.9, "CCSD(T)": 8.6}, "agreement": "The 5 methods agree in sign, and span 1.6, or 22% of ωB97M-V's value. They share the structures and the model of the water, whose errors aren't in that spread.", "in_another_continuum": {"ωB97M-V in C-PCM": 11.2}}], "free_energy's_parts_kJ_per_mol": {"ωB97M-V energy in a vacuum": -189.5, "ωB97M-V SMD solvation": 118.3, "B3LYP-D4 nuclear motion, with spin and symmetry": 29.4, "total with no outer waters": -41.8, "ωB97M-V change to the model with outer waters": -7.2, "total with 12 outer waters": -49.0}, "species": [{"species": "[Sn(H₂O)₅]²⁺", "spin": "singlet", "coordination_number": 5, "shape": "irregular, and nearest to square pyramidal", "bonds_to_the_centre": [{"donor": "H₂O", "B3LYP-D4_lengths_Å": [2.319, 2.481, 2.482, 2.491, 2.507], "ωB97M-V_bond_orders": [0.33, 0.26, 0.25, 0.25, 0.25]}], "ωB97M-V_charges_e": {"Sn": 1.26, "H₂O, on average": 0.15}, "most_positive_proton": {"on": "O", "ωB97M-V_charge_e": 0.44, "B3LYP-D4_bond_length_Å": 0.973}, "ωB97M-V_levels_eV": {"highest filled": -10.221, "lowest empty": 0.489}, "ωB97M-V_dipole_D": 5.11, "ωB97M-V_SMD_solvation_energy_kJ_per_mol": -917.5, "CCSD_T1_diagnostic": 0.0118, "B3LYP-D4_zero_point_energy_kJ_per_mol": 315.7, "symmetry_number": 4, "searched": {"relaxations by the learned potential": 264, "constitutions ranked by DFT": 10, "forms that DFT began to relax": 6}, "other_forms": [{"form": "[Sn(H₂O)₆]²⁺", "spin": "singlet", "shape": "pentagonal pyramidal", "donors": {"H₂O": 6}, "free_energy_above_it_with_no_outer_waters_kJ_per_mol": {"ωB97M-V": 6.6, "PBE0-D3(BJ)": 8.4, "r²SCAN-D4": 5.4, "LC-ωPBE-D3(BJ)": 10.0}}, {"form": "[Sn(H₂O)₄]²⁺", "spin": "singlet", "shape": "seesaw", "donors": {"H₂O": 4}, "free_energy_above_it_with_no_outer_waters_kJ_per_mol": {"ωB97M-V": 3.4, "PBE0-D3(BJ)": 4.0, "r²SCAN-D4": 6.8, "LC-ωPBE-D3(BJ)": -0.4}}], "forms_compared_with_outer_waters": {"about": "Each is from its own search, and as DFT left it. Their free energies are by ωB97M-V and the learned potential's vibrations, and are unsure by about 10 kJ/mol. ", "forms": [{"form": "[Sn(H₂O)₅]²⁺", "spin": "singlet", "shape": "square pyramidal", "donors": {"H₂O": 5}, "free_energy_kJ_per_mol": 0}, {"form": "[Sn(H₂O)₆]²⁺", "spin": "singlet", "shape": "pentagonal pyramidal", "donors": {"H₂O": 6}}]}, "its_clusters_with_outer_waters": [{"hydrogen_bonds_given_to_the_outer_waters": 8, "hydrogen_bonds_taken_from_them": 2, "ωB97M-V_charge_on_them_e": 0.56, "B3LYP-D4_bonds_to_the_centre_Å": {"H₂O": [2.218, 2.295, 2.387, 2.653, 2.821]}, "ωB97M-V_chemical_potential_less_that_with_no_outer_waters_kJ_per_mol": -32.2}, {"hydrogen_bonds_given_to_the_outer_waters": 9, "hydrogen_bonds_taken_from_them": 3, "ωB97M-V_charge_on_them_e": 0.55, "B3LYP-D4_bonds_to_the_centre_Å": {"H₂O": [2.281, 2.332, 2.442, 2.587, 2.758]}, "ωB97M-V_chemical_potential_less_that_with_no_outer_waters_kJ_per_mol": -6.0}, {"hydrogen_bonds_given_to_the_outer_waters": 9, "hydrogen_bonds_taken_from_them": 2, "ωB97M-V_charge_on_them_e": 0.58, "B3LYP-D4_bonds_to_the_centre_Å": {"H₂O": [2.224, 2.322, 2.39, 2.698, 2.752]}, "ωB97M-V_chemical_potential_less_that_with_no_outer_waters_kJ_per_mol": -17.1}, {"hydrogen_bonds_given_to_the_outer_waters": 10, "hydrogen_bonds_taken_from_them": 2, "ωB97M-V_charge_on_them_e": 0.6, "B3LYP-D4_bonds_to_the_centre_Å": {"H₂O": [2.259, 2.321, 2.441, 2.565, 2.777]}, "ωB97M-V_chemical_potential_less_that_with_no_outer_waters_kJ_per_mol": -20.9}, {"hydrogen_bonds_given_to_the_outer_waters": 10, "hydrogen_bonds_taken_from_them": 2, "ωB97M-V_charge_on_them_e": 0.63, "B3LYP-D4_bonds_to_the_centre_Å": {"H₂O": [2.229, 2.364, 2.514, 2.525, 2.742]}, "ωB97M-V_chemical_potential_less_that_with_no_outer_waters_kJ_per_mol": -21.6}]}, {"species": "C₂H₇NO", "spin": "singlet", "the_ligands'_movable_protons_are_on": {"alcohol O": 1}, "most_positive_proton": {"on": "O", "ωB97M-V_charge_e": 0.397, "B3LYP-D4_bond_length_Å": 0.97}, "ωB97M-V_most_negative_donor's_charge_e": -0.72, "ωB97M-V_levels_eV": {"highest filled": -9.259, "lowest empty": 1.244}, "ωB97M-V_dipole_D": 1.69, "ωB97M-V_SMD_solvation_energy_kJ_per_mol": -39.8, "CCSD_T1_diagnostic": 0.0097, "B3LYP-D4_zero_point_energy_kJ_per_mol": 255.5, "symmetry_number": 1, "searched": {"relaxations by the learned potential": 132, "constitutions ranked by DFT": 2, "forms that DFT began to relax": 4}, "its_clusters_with_outer_waters": [{"hydrogen_bonds_given_to_the_outer_waters": 1, "hydrogen_bonds_taken_from_them": 3, "ωB97M-V_charge_on_them_e": -0.17, "ωB97M-V_chemical_potential_less_that_with_no_outer_waters_kJ_per_mol": 5.1}, {"hydrogen_bonds_given_to_the_outer_waters": 2, "hydrogen_bonds_taken_from_them": 3, "ωB97M-V_charge_on_them_e": -0.16, "ωB97M-V_chemical_potential_less_that_with_no_outer_waters_kJ_per_mol": 7.3}, {"hydrogen_bonds_given_to_the_outer_waters": 1, "hydrogen_bonds_taken_from_them": 2, "ωB97M-V_charge_on_them_e": -0.12, "ωB97M-V_chemical_potential_less_that_with_no_outer_waters_kJ_per_mol": 11.8}]}, {"species": "[Sn(C₂H₈NO)(OH)(H₂O)₃]²⁺", "spin": "singlet", "coordination_number": 5, "shape": "irregular, and nearest to square pyramidal", "bonds_to_the_centre": [{"donor": "alcohol OH of C₂H₈NO", "B3LYP-D4_lengths_Å": [2.444], "ωB97M-V_bond_orders": [0.26]}, {"donor": "OH", "B3LYP-D4_lengths_Å": [2.092], "ωB97M-V_bond_orders": [0.61]}, {"donor": "H₂O", "B3LYP-D4_lengths_Å": [2.415, 2.588, 2.874], "ωB97M-V_bond_orders": [0.28, 0.2, 0.11]}], "ωB97M-V_charges_e": {"Sn": 1.16, "C₂H₈NO": 0.99, "H₂O, on average": 0.12, "OH": -0.52}, "the_ligands'_movable_protons_are_on": {"amine N": 1, "alcohol O, bound to the centre": 1}, "most_positive_proton": {"on": "O", "ωB97M-V_charge_e": 0.433, "B3LYP-D4_bond_length_Å": 0.972}, "ωB97M-V_levels_eV": {"highest filled": -9.728, "lowest empty": 0.581}, "ωB97M-V_dipole_D": 7.15, "ωB97M-V_SMD_solvation_energy_kJ_per_mol": -808.3, "CCSD_T1_diagnostic": 0.0118, "B3LYP-D4_zero_point_energy_kJ_per_mol": 519.2, "symmetry_number": 1, "searched": {"relaxations by the learned potential": 176, "constitutions ranked by DFT": 20, "forms that DFT began to relax": 9}, "other_forms": [{"form": "[Sn(C₂H₇NO)(H₂O)₃]²⁺", "spin": "singlet", "shape": "square pyramidal", "donors": {"amine N of C₂H₇NO": 1, "alcohol OH of C₂H₇NO": 1, "H₂O": 3}, "the_ligands'_movable_protons_are_on": {"alcohol O, bound to the centre": 1}, "free_energy_above_it_with_no_outer_waters_kJ_per_mol": {"ωB97M-V": -5.0, "PBE0-D3(BJ)": -3.3, "r²SCAN-D4": 1.7, "LC-ωPBE-D3(BJ)": -5.8}}, {"form": "[Sn(C₂H₈NO)(OH)(H₂O)₂]²⁺", "spin": "singlet", "shape": "seesaw", "donors": {"alcohol OH of C₂H₈NO": 1, "OH": 1, "H₂O": 2}, "the_ligands'_movable_protons_are_on": {"amine N": 1, "alcohol O, bound to the centre": 1}, "free_energy_above_it_with_no_outer_waters_kJ_per_mol": {"ωB97M-V": -0.7, "PBE0-D3(BJ)": 0.8, "r²SCAN-D4": 3.0, "LC-ωPBE-D3(BJ)": -2.4}}], "B3LYP-D4_harmonic_wavenumbers_cm⁻¹": "51i 18 49 56 72 88 104 120 129 147 161 185 189 198 204 218 253 255 262 286 302 354 368 395 444 452 467 520 564 618 831 851 880 965 1015 1090 1128 1150 1270 1335 1365 1388 1422 1444 1459 1537 1565 1573 1586 1609 1630 2643 3074 3090 3141 3156 3452 3514 3595 3732 3746 3761 3790 3812 3825 3845", "B3LYP-D4_atoms_Å": "Sn 0.000 0.000 0.000; N 2.121 -2.665 1.965; C 2.132 -1.817 3.188; C 0.838 -1.047 3.370; O 0.617 -0.053 2.364; H 1.356 -3.350 1.993; H 2.001 -2.080 1.073; H 2.286 -2.470 4.057; H 2.988 -1.132 3.107; H 0.862 -0.562 4.358; H -0.028 -1.723 3.340; O 2.008 1.797 1.000; O -0.680 -1.381 -2.080; O -1.047 -2.023 0.801; O 1.754 -1.123 -0.202; H -1.609 -1.909 1.586; H 1.790 -1.642 -1.021; H 2.883 1.662 0.601; H 0.063 -1.584 -2.673; H -1.622 -2.413 0.121; H 2.997 -3.193 1.880; H 1.850 2.753 0.951; H -1.321 -0.909 -2.636; H 1.319 0.630 2.363", "forms_compared_with_outer_waters": {"about": "Each is from its own search, and as DFT left it. Their free energies are by ωB97M-V and the learned potential's vibrations, and are unsure by about 10 kJ/mol. ", "forms": [{"form": "[Sn(C₂H₈NO)(OH)(H₂O)₂]²⁺", "spin": "singlet", "shape": "seesaw", "donors": {"alcohol OH of C₂H₈NO": 1, "H₂O": 2, "OH": 1}, "the_ligands'_movable_protons_are_on": {"amine N": 1, "alcohol O, bound to the centre": 1}, "free_energy_kJ_per_mol": 0}, {"form": "[Sn(C₂H₇NO)(H₂O)₃]²⁺", "spin": "singlet", "shape": "square pyramidal", "donors": {"amine N of C₂H₇NO": 1, "alcohol OH of C₂H₇NO": 1, "H₂O": 3}, "the_ligands'_movable_protons_are_on": {"alcohol O, bound to the centre": 1}, "free_energy_kJ_per_mol": 22}]}, "its_clusters_with_outer_waters": [{"its_form_in_this_cluster": {"form": "[Sn(C₂H₈NO)(OH)(H₂O)₂]²⁺", "spin": "singlet", "shape": "seesaw", "donors": {"alcohol OH of C₂H₈NO": 1, "H₂O": 2, "OH": 1}, "the_ligands'_movable_protons_are_on": {"amine N": 1, "alcohol O, bound to the centre": 1}}, "hydrogen_bonds_given_to_the_outer_waters": 8, "hydrogen_bonds_taken_from_them": 1, "ωB97M-V_charge_on_them_e": 0.45, "B3LYP-D4_bonds_to_the_centre_Å": {"alcohol OH of C₂H₈NO": [2.557], "OH": [2.1], "H₂O": [2.246, 2.449]}, "ωB97M-V_chemical_potential_less_that_with_no_outer_waters_kJ_per_mol": -27.8}], "the_first_cluster's_B3LYP-D4_atoms_Å": "Sn 0.000 0.000 0.000; N 2.927 -2.100 1.597; C 3.106 -1.166 2.739; C 1.811 -0.487 3.152; O 1.296 0.407 2.166; H 2.385 -2.938 1.885; H 2.464 -1.628 0.779; H 3.501 -1.741 3.588; H 3.856 -0.420 2.448; H 2.005 0.065 4.087; H 1.030 -1.232 3.357; O 3.200 2.193 1.591; O -0.669 -1.320 -1.952; O -0.267 -1.940 1.099; O 1.909 -0.672 -0.560; H -0.818 -1.952 1.921; H 1.905 -1.210 -1.378; H 3.680 1.668 0.910; H 0.100 -1.823 -2.306; H -0.405 -2.816 0.636; H 3.845 -2.413 1.247; H 3.777 2.176 2.389; H -1.386 -1.990 -1.793; H 1.975 1.116 1.974; O -1.708 -2.168 3.379; H -1.334 -1.718 4.153; H -2.645 -1.914 3.363; O 5.272 -2.055 -0.116; H 5.053 -1.100 -0.252; H 6.237 -2.124 -0.166; O -0.668 -4.398 0.155; H -0.849 -4.713 1.072; H 0.237 -4.738 -0.064; O 1.783 -4.535 2.598; H 2.264 -4.928 3.341; H 0.820 -4.670 2.788; O 1.894 -5.303 -0.076; H 2.552 -4.750 -0.556; H 2.017 -5.095 0.876; O 4.255 0.491 -0.361; H 4.475 0.953 -1.184; H 3.337 0.103 -0.502; O -0.911 -4.809 2.859; H -1.283 -3.955 3.167; H -1.338 -5.521 3.392; O 3.711 -3.783 -1.550; H 4.317 -3.163 -1.069; H 4.285 -4.332 -2.106; O -2.040 -6.888 4.269; H -1.766 -6.929 5.199; H -3.010 -6.854 4.304; O -2.498 -3.270 -1.516; H -1.922 -3.778 -0.895; H -3.261 -2.992 -0.987; O 1.728 -2.417 -2.821; H 2.080 -2.055 -3.647; H 2.461 -2.956 -2.428; O 4.741 2.033 3.902; H 4.975 2.884 4.303; H 4.229 1.574 4.587"}], "run_times": ["a search by a learned potential (OrbMol-v2, with a cheap continuum), with single points by B3LYP-D4 in C-PCM water in PySCF, 3 runs (3 to 19 atoms): 18 to 232 s each on 8 vCPUs (AMD EPYC).", "relaxation of the likeliest forms by B3LYP-D4 in C-PCM water, in PySCF, 3 runs (13 to 24 atoms): 118 to 1,000 s each on 8 vCPUs (AMD EPYC, Intel Xeon).", "a search by a learned potential (OrbMol-v2, with a cheap continuum), with single points and forces by B3LYP-D4 in C-PCM water in PySCF, 2 runs (19 to 24 atoms): 189 to 480 s each on 8 vCPUs (AMD EPYC).", "relaxation of the likeliest forms by B3LYP-D4 in C-PCM water, in PySCF, 2 runs (3 to 11 atoms): 17 to 141 s each on 4 vCPUs (AMD EPYC, Intel Xeon).", "vibrations by B3LYP-D4 in C-PCM water, in PySCF, 3 runs (3 to 13 atoms): 5 to 442 s each on 4 vCPUs (AMD EPYC).", "def2-TZVPD single points in PySCF, in four functionals in SMD water, and in ωB97M-V also in C-PCM and a vacuum, 12 runs (3 to 24 atoms): 11 to 751 s each on 4 vCPUs (AMD EPYC, Intel Xeon).", "vibrations by B3LYP-D4 in C-PCM water, in PySCF, 5 runs (16 to 24 atoms): 189 to 605 s each on 16 vCPUs (AMD EPYC).", "a search of outer waters by a learned potential (OrbMol-v2, with a cheap continuum), 12 runs (47 to 60 atoms): 580 to 1,559 s each on 32 vCPUs (AMD EPYC, Intel Xeon).", "relaxation with outer waters by B3LYP-D4 in C-PCM water, in PySCF, 12 runs (47 to 60 atoms): 406 to 1,214 s each on 16 vCPUs (AMD EPYC, Intel Xeon).", "def2-TZVPD single points in PySCF, in three functionals in SMD water, 11 runs (47 to 57 atoms): 525 to 1,160 s each on 16 vCPUs (AMD EPYC, Intel Xeon).", "vibrations with outer waters by B3LYP-D4 in C-PCM water, in PySCF, 16 runs (47 to 60 atoms): 1,207 to 2,326 s each on 32 vCPUs (AMD EPYC, Intel Xeon).", "def2-TZVPD single points in PySCF, in three functionals in SMD water (60 atoms): 912 s on 32 vCPUs (AMD EPYC)."]}